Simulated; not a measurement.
{"formula": "ZrPd3Au2", "space_group": "Cmmm", "property": "electric field gradients and quadrupole couplings", "method": {"name": "r²SCAN", "program": "our DFT code", "known_error": "These runs use's own PAW data, which differ from the ground state's."}, "notes": ["The gradients are for atoms at rest. Vzz is the tensor's principal value of largest size. A coupling is the size of eQVzz/h, for the isotope's tabulated quadrupole moment Q (Stone, IAEA, INDC(NDS)-0833, 2021). A site's number counts its element's sites in the structure's order.", "Spin–orbit coupling is left out, which can move the gradients at and beside Au. In our tests it moved some heavy elements' by next to nothing, and Bi's in Bi₂Se₃ by over half."], "caution": "Some of these results are doubtful; see the notes after them.", "structure": {"cell": {"a": 4.078, "b": 12.4, "c": 3.926}, "sites": [["Zr", "2a", 0, 0, 0], ["Pd", "2c", 0.5, 0, 0.5], ["Pd", "4j", 0, 0.1633, 0.5], ["Au", "4i", 0, 0.3359, 0]], "relaxed_in": "r²SCAN", "starting_structure": "a guess, made by putting other elements into another crystal's structure, and relaxing or resizing it with learned potentials"}, "values": {"sites": {"Zr": {"Vzz_1e21_V_per_m2": 2.17, "asymmetry": 0.08, "isotope": "91Zr", "quadrupole_coupling_size_MHz": 9.22, "highest_NQR_line_MHz": 2.76}, "Pd1": {"Vzz_1e21_V_per_m2": -11.4, "asymmetry": 0.24, "isotope": "105Pd", "quadrupole_coupling_size_MHz": 182, "highest_NQR_line_MHz": 53.9}, "Pd2": {"Vzz_1e21_V_per_m2": -4.14, "asymmetry": 0.44, "isotope": "105Pd", "quadrupole_coupling_size_MHz": 66.0, "highest_NQR_line_MHz": 19.1}, "Au": {"Vzz_1e21_V_per_m2": -10.6, "asymmetry": 0.01, "Vzz_axis": "along c", "isotope": "197Au", "quadrupole_coupling_size_MHz": 140, "highest_NQR_line_MHz": 70.0}}}, "ground_state": {"method": "r²SCAN", "program": "our DFT code", "energy_above_hull_meV_per_atom": 0, "magnetic_order": "none"}, "notes_on_the_results": {"notes": ["By Löwdin's projections in our DFT code, Au's d orbitals hold 9.66 electrons, and dxy + dx²−y² − (dxz + dyz)/2 − dz² is −0.03, with z along the axis of Vzz. These counts move charge from anions to cations, so they compare only between sites with like neighbours, and to about 0.03 electron. A positive imbalance makes Vzz more positive, but uneven p orbitals, which aren't counted, often outweigh it.", "The gradient at Pd1 and Pd2 is what is left of large parts that cancel. In our repeats of gradients over 0.3 × 10²¹ V/m² that passed our other checks, our DFT code's and VASP's sizes differed by over a quarter at 3 of 36 sites of Pd.", "The gradient at Au is less sure than the known error says. Those of linear gold(I) were 11 to 38% too small, and those of square-planar gold(III) up to 1.9 mm/s off, most of all where the measured one is near zero.", "At Zr, Pd1 and Pd2, a coarser mesh of k-points may change the gradient by up to a quarter, or by 0.04 × 10²¹ V/m² where it is small."]}, "run_times": {"this_property": ["Our DFT code, r²SCAN single point with electric field gradients (6 atoms, 4,200 k-points): 73 s on 4 vCPUs (Intel Xeon).", "Our DFT code, r²SCAN single point with electric field gradients on a coarser k-mesh as a check (6 atoms, 1,920 k-points): 78 s on 4 vCPUs (Intel Xeon).", "Our DFT code, r²SCAN single point (6 atoms, 864 k-points): 26 s on 4 vCPUs (AMD EPYC).", "Together these used 12 vCPU-minutes."]}}